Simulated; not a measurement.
{"formula": "Ag5GaBr8", "space_group": "I-4m2", "property": "refractive index and optical absorption", "method": {"name": "r²SCAN+rVV10 by independent particles, moved to HSE06's gap, without excitons, local fields, phonons or spin–orbit coupling", "program": "dft", "known_error": "In our tests on 54 crystals with direct gaps over 1.2 eV, it missed the refractive index measured below the gap by 3% on average, while Abbe numbers were about a quarter too high, and absorption near the edge was often only half the measured."}, "notes": ["The onsets share the error of HSE06's gap. In our tests on 80 compounds of Cu or Ag, HSE06 missed the measured gap by 0.35 eV on average, and was usually too narrow.", "The remaining notes are on the crystal's structure and ground state.", "r²SCAN+rVV10 puts Cu's and Ag's filled d levels too high, so such a compound's gap is typically 1 to 2 eV too narrow, and can close."], "structure": {"cell": {"a": 8.299, "c": 12.743}, "sites": [["Ag", "2a", 0, 0, 0], ["Ag", "8h", 0.3192, 0.8192, 0.25], ["Ga", "2c", 0, 0.5, 0.25], ["Br", "8i", 0.2585, 0, 0.6532], ["Br", "8i", 0.2864, 0, 0.0868]], "relaxed_in": "r²SCAN+rVV10", "starting_structure": "a calculated one from the Alexandria database"}, "values": {"refractive_index_at_long_wavelengths": 1.92, "electronic_permittivity": 3.69, "refractive_index_at_589_nm": 1.98, "refractive_index_at_589_nm_by_polarisation": {"across c": 1.98, "along c": 2.0}, "birefringence_at_long_wavelengths": 0.012, "birefringence_at_589_nm": 0.024, "abbe_number": 18, "onset_of_direct_absorption_at_1_per_μm_eV": 3.03, "onset_above_band_gap_eV": 0.21, "onset_of_direct_absorption_at_10_per_μm_eV": 4.1, "direct_absorption_at_589_nm_per_μm": 0, "efficiency_of_an_ideal_solar_cell_0.5_μm_thick_by_direct_absorption_percent": 3.8}, "ground_state": {"method": "r²SCAN+rVV10", "program": "dft", "energy_above_hull_meV_per_atom": 78, "magnetic_order": "none"}, "notes_on_the_results": {"notes": ["Every transition is moved up by 0.91 eV, which makes the least direct gap 2.98 eV, as in HSE06. The band gap in HSE06 is 2.82 eV, and without phonons nothing is absorbed between the two.", "The transition across r²SCAN+rVV10's least direct gap, at Γ, is weak: its Kane energy 2|p|²/m is 0.64 eV, as a mean over polarisations (0.00 across c and 1.9 along c). The first transition at that point whose mean Kane energy is 1 eV or more lies 1.57 eV higher.", "Some polarisation reaches 1 per μm at 2.98 eV, and at 3.16 eV all of them do, a spread of 0.18 eV. By axis, it is first reached at 3.16 eV across c and 2.98 eV along c.", "Up to 10 eV, the mean ε₂, smoothed by 0.1 eV, has peaks of 1.4 at 4.2 eV, 4.4 at 7.0 eV, 4.8 at 8.0 eV and 4.2 at 9.4 eV.", "Sunlight (AM1.5G) offers 2.9 mA/cm² above the band gap of 2.82 eV, of which a film 500 nm thick on a mirror, with no reflection at its front, absorbs 1.6 by direct transitions. With only the radiative loss of a perfect absorber with that gap, a film's efficiency would be 3.8%."]}, "run_times": {"this_property": ["HSE06 single point with band energies (14 atoms, 3×3×3 k-mesh, bands at 4 k-points): 24 s on 16 vCPUs (AMD EPYC).", "r²SCAN+rVV10 single point with independent-particle optics (14 atoms, 75 k-points, 159 bands, k·p interpolation between the k-points): 1.8 min on 4 vCPUs (Intel Xeon).", "r²SCAN+rVV10 single point with independent-particle optics (14 atoms, 75 k-points, 1 k-point for the optics, 28 empty bands): 64 s on 4 vCPUs (Intel Xeon).", "Together these used 18 vCPU-minutes."]}}